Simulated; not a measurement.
{"series": "Re adatoms on metals' close-packed faces", "what_changes": "the substrate's metal", "about": "These values are gathered from the members' own records, and the series may have further members that aren't given here. A pair of members is compared in the methods that have both. The methods disagree on it if two put it in opposite orders, each by more than any stated margin, and it's otherwise too close to tell if one is within that margin. Signs are counted likewise. A percentage is null where the mean size is within the margin. Agreement between methods doesn't show that they're right.", "quantities": [{"quantity": "barrier for hopping, in the easiest direction, in eV", "methods_and_checks": ["Plane-wave PAW in the DFT code. Sites and paths were searched on a learned potential that was corrected to each member's first method, and were converged in every semilocal one, while any hybrid's values are single points. A barrier for hopping is the highest saddle on the lowest route that was found from the adatom's lowest site to a copy of it, less that site's energy. On flat faces, mostly of metals, r²SCAN+rVV10's barriers have a median error of 26% against 87 measurements, which misses our mark of 20%."], "members": [{"member": "Mg(0001)", "note": "Its own record lists a doubt, and the adatom is only metastable on the surface. A rearranged structure has an adsorption energy of -4.20 eV in r²SCAN+rVV10.", "r²SCAN+rVV10": 0.108, "PBEsol": 0.039, "RPBE": 0.116}, {"member": "Al(111)", "note": "Its own record lists a doubt, and the adatom is only metastable on the surface. A rearranged structure has an adsorption energy of -7.18 eV in r²SCAN+rVV10.", "r²SCAN+rVV10": 0.28, "PBEsol": 0.232, "RPBE": 0.256}, {"member": "Ti(0001)", "note": "Its own record lists a doubt.", "PBEsol": 0.284, "r²SCAN+rVV10": 0.208, "RPBE": 0.245}, {"member": "Co(0001)", "note": "Its own record lists a doubt.", "RPBE": 0.275, "r²SCAN+rVV10": 0.146}, {"member": "fcc Co(111)", "note": "Its own record lists a doubt.", "RPBE": 0.293, "r²SCAN+rVV10": 0.036}, {"member": "Ni(111)", "note": "Its own record lists a doubt.", "RPBE": 0.078, "r²SCAN+rVV10": 0.091}, {"member": "Cu(111)", "r²SCAN+rVV10": 0.022, "PBEsol": 0.006, "RPBE": 0.017}, {"member": "Zn(0001)", "note": "Its own record lists a doubt.", "r²SCAN+rVV10": 0.861, "PBEsol": 1.161, "RPBE": 1.063}, {"member": "Zr(0001)", "note": "Its own record lists a doubt, and the adatom is only metastable on the surface.", "PBEsol": 0.45, "r²SCAN+rVV10": 0.327, "RPBE": 0.376}, {"member": "Rh(111)", "note": "Its own record lists a doubt.", "PBEsol": 0.481, "r²SCAN+rVV10": 0.468, "RPBE": 0.445}, {"member": "Pd(111)", "note": "Its own record lists a doubt.", "PBEsol": 0.081, "r²SCAN+rVV10": 0.085, "RPBE": 0.062}, {"member": "Ag(111)", "r²SCAN+rVV10": 0.05, "PBEsol": 0.048, "RPBE": 0.047}, {"member": "Hf(0001)", "note": "Its own record lists a doubt.", "PBEsol": 0.351, "r²SCAN+rVV10": 0.157, "RPBE": 0.202}, {"member": "Re(0001)", "r²SCAN+rVV10": 0.48, "PBEsol": 0.503, "RPBE": 0.49}, {"member": "Os(0001)", "r²SCAN+rVV10": 0.786, "PBEsol": 0.78, "RPBE": 0.747}, {"member": "Ir(111)", "r²SCAN+rVV10": 0.641, "PBEsol": 0.736, "RPBE": 0.707}, {"member": "Pt(111)", "note": "Its own record lists a doubt.", "r²SCAN+rVV10": 0.411, "PBEsol": 0.54, "RPBE": 0.498}, {"member": "Au(111)", "r²SCAN+rVV10": 0.123, "PBEsol": 0.108, "RPBE": 0.103}], "agreement": {"margin": 0.02, "RPBE against r²SCAN+rVV10": {"on_each_member's_sign": {"agree": 17, "disagree": 0, "too_close_to_tell": 1}, "on_each_pair's_order": {"agree": 132, "disagree": 9, "too_close_to_tell": 12}, "mean_difference": 0.0411, "mean_absolute_difference_as_percent_of_the_mean_size": 19.7, "mean_absolute_difference_in_changes_between_members_as_percent_of_their_mean_size": 29.6}, "PBEsol against r²SCAN+rVV10": {"on_each_member's_sign": {"agree": 14, "disagree": 0, "too_close_to_tell": 1}, "on_each_pair's_order": {"agree": 96, "disagree": 6, "too_close_to_tell": 3}, "mean_difference": 0.0529, "mean_absolute_difference_as_percent_of_the_mean_size": 22.2, "mean_absolute_difference_in_changes_between_members_as_percent_of_their_mean_size": 35.8}}}, {"quantity": "barrier for exchange with a surface atom, in eV", "methods_and_checks": ["Plane-wave PAW in the DFT code. Sites and paths were searched on a learned potential that was corrected to each member's first method, and were converged in every semilocal one, while any hybrid's values are single points. In an exchange the adatom takes a surface atom's place, and that atom becomes the adatom. On flat faces, mostly of metals, r²SCAN+rVV10's barriers have a median error of 26% against 87 measurements, which misses our mark of 20%."], "members": [{"member": "Mg(0001)", "note": "Its own record lists a doubt, and the adatom is only metastable on the surface. A rearranged structure has an adsorption energy of -4.20 eV in r²SCAN+rVV10.", "r²SCAN+rVV10": 0.099, "PBEsol": 0.04, "RPBE": 0.089}, {"member": "Al(111)", "note": "Its own record lists a doubt, and the adatom is only metastable on the surface. A rearranged structure has an adsorption energy of -7.18 eV in r²SCAN+rVV10.", "r²SCAN+rVV10": 0.1, "PBEsol": 0.074, "RPBE": 0.09}, {"member": "Zr(0001)", "note": "Its own record lists a doubt, and the adatom is only metastable on the surface.", "PBEsol": 0.425, "r²SCAN+rVV10": 0.538, "RPBE": 0.644}, {"member": "Pd(111)", "note": "Its own record lists a doubt.", "RPBE": 0.478}, {"member": "Pt(111)", "note": "Its own record lists a doubt.", "r²SCAN+rVV10": 0.841, "PBEsol": 1.04, "RPBE": 0.701}, {"member": "Au(111)", "r²SCAN+rVV10": 0.472, "PBEsol": 0.48, "RPBE": 0.184}], "agreement": {"margin": 0.02, "all methods": {"on_each_member's_sign": {"agree": 5, "disagree": 0}, "on_each_pair's_order": {"agree": 8, "disagree": 1, "too_close_to_tell": 1}}, "r²SCAN+rVV10 against RPBE": {"on_each_member's_sign": {"agree": 5, "disagree": 0}, "on_each_pair's_order": {"agree": 9, "disagree": 0, "too_close_to_tell": 1}, "mean_difference": 0.0684, "mean_absolute_difference_as_percent_of_the_mean_size": 32.4, "mean_absolute_difference_in_changes_between_members_as_percent_of_their_mean_size": 51.6}, "PBEsol against RPBE": {"on_each_member's_sign": {"agree": 5, "disagree": 0}, "on_each_pair's_order": {"agree": 8, "disagree": 1, "too_close_to_tell": 1}, "mean_difference": 0.0702, "mean_absolute_difference_as_percent_of_the_mean_size": 53.8, "mean_absolute_difference_in_changes_between_members_as_percent_of_their_mean_size": 82.2}}}, {"quantity": "adsorption energy, in eV", "methods_and_checks": ["Plane-wave PAW in the DFT code. Sites and paths were searched on a learned potential that was corrected to each member's first method, and were converged in every semilocal one, while any hybrid's values are single points. An adsorption energy is from the clean slab and the free atom, and is negative where the atom binds. Against 26 measured adsorption energies of metal atoms, nearly all on metals, r²SCAN+rVV10's median error is 26% (0.53 eV; always guessing the measured median gives 15%), and it binds too strongly in 21. That misses our mark of 10%."], "members": [{"member": "Mg(0001)", "note": "Its own record lists a doubt, and the adatom is only metastable on the surface. A rearranged structure has an adsorption energy of -4.20 eV in r²SCAN+rVV10.", "r²SCAN+rVV10": -2.338, "PBEsol": -2.857, "RPBE": -1.98}, {"member": "Al(111)", "note": "Its own record lists a doubt, and the adatom is only metastable on the surface. A rearranged structure has an adsorption energy of -7.18 eV in r²SCAN+rVV10.", "r²SCAN+rVV10": -4.12, "PBEsol": -5.088, "RPBE": -3.848}, {"member": "Ti(0001)", "note": "Its own record lists a doubt.", "PBEsol": -7.46, "r²SCAN+rVV10": -6.207, "RPBE": -5.89}, {"member": "Co(0001)", "note": "Its own record lists a doubt.", "RPBE": -3.832, "r²SCAN+rVV10": -4.31}, {"member": "fcc Co(111)", "note": "Its own record lists a doubt.", "RPBE": -3.949, "r²SCAN+rVV10": -4.569}, {"member": "Ni(111)", "note": "Its own record lists a doubt.", "RPBE": -3.64, "r²SCAN+rVV10": -4.354}, {"member": "Cu(111)", "r²SCAN+rVV10": -3.13, "PBEsol": -3.325, "RPBE": -2.284}, {"member": "Zn(0001)", "note": "Its own record lists a doubt.", "r²SCAN+rVV10": -3.217, "PBEsol": -4.003, "RPBE": -2.908}, {"member": "Zr(0001)", "note": "Its own record lists a doubt, and the adatom is only metastable on the surface.", "PBEsol": -7.063, "r²SCAN+rVV10": -5.999, "RPBE": -5.615}, {"member": "Rh(111)", "note": "Its own record lists a doubt.", "PBEsol": -6.087, "r²SCAN+rVV10": -5.197, "RPBE": -4.596}, {"member": "Pd(111)", "note": "Its own record lists a doubt.", "PBEsol": -4.988, "r²SCAN+rVV10": -4.273, "RPBE": -3.531}, {"member": "Ag(111)", "r²SCAN+rVV10": -2.217, "PBEsol": -2.474, "RPBE": -1.442}, {"member": "Hf(0001)", "note": "Its own record lists a doubt.", "PBEsol": -6.929, "r²SCAN+rVV10": -5.92, "RPBE": -5.45}, {"member": "Re(0001)", "r²SCAN+rVV10": -6.212, "PBEsol": -6.943, "RPBE": -5.502}, {"member": "Os(0001)", "r²SCAN+rVV10": -6.364, "PBEsol": -7.108, "RPBE": -5.667}, {"member": "Ir(111)", "r²SCAN+rVV10": -5.549, "PBEsol": -6.315, "RPBE": -4.886}, {"member": "Pt(111)", "note": "Its own record lists a doubt.", "r²SCAN+rVV10": -5.213, "PBEsol": -5.79, "RPBE": -4.518}, {"member": "Au(111)", "r²SCAN+rVV10": -3.056, "PBEsol": -3.307, "RPBE": -2.234}], "agreement": {"margin": 0.02, "all methods": {"on_each_member's_sign": {"agree": 18, "disagree": 0}, "on_each_pair's_order": {"agree": 143, "disagree": 5, "too_close_to_tell": 5}}, "RPBE against r²SCAN+rVV10": {"on_each_member's_sign": {"agree": 18, "disagree": 0}, "on_each_pair's_order": {"agree": 145, "disagree": 5, "too_close_to_tell": 3}, "mean_difference": 0.582, "mean_absolute_difference_as_percent_of_the_mean_size": 12.7, "mean_absolute_difference_in_changes_between_members_as_percent_of_their_mean_size": 13.9}, "PBEsol against r²SCAN+rVV10": {"on_each_member's_sign": {"agree": 15, "disagree": 0}, "on_each_pair's_order": {"agree": 98, "disagree": 3, "too_close_to_tell": 4}, "mean_difference": -0.715, "mean_absolute_difference_as_percent_of_the_mean_size": 15.5, "mean_absolute_difference_in_changes_between_members_as_percent_of_their_mean_size": 20.7}}}]}